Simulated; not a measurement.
{"formula": "Au3TaTe4", "space_group": "P-43m", "property": "Mössbauer parameters", "of": {"nucleus": "197Au"}, "method": {"name": "r²SCAN+rVV10", "program": "dft", "known_error": "Those of linear gold(I) were 11 to 38% too small, and those of square-planar gold(III) up to 1.9 mm/s off, most of all where the measured one is near zero."}, "notes": ["Spin–orbit coupling is left out, which can move the gradients at and beside Au, Ta and Te. In our tests it moved some heavy elements' by next to nothing, and Bi's in Bi₂Se₃ by over half.", "The remaining notes are on the crystal's structure and ground state.", "The gap in r²SCAN+rVV10 is typically 20 to 30% too narrow, by our tests."], "values": {"sites": {"Au": {"isomer_shift_mm_per_s": null, "quadrupole_splitting_mm_per_s": -1.35, "Vzz_1e21_V_per_m2": -12.8, "asymmetry": 0, "Vzz_axis": "along ⟨100⟩"}}}, "structure": {"cell": {"a": 6.212}, "sites": [["Au", "3c", 0, 0.5, 0.5], ["Ta", "1b", 0.5, 0.5, 0.5], ["Te", "4e", 0.2468, 0.2468, 0.2468]], "relaxed_in": "r²SCAN+rVV10", "starting_structure": "a calculated one from the Alexandria database"}, "ground_state": {"method": "r²SCAN+rVV10", "program": "dft", "energy_above_hull_meV_per_atom": 8, "magnetic_order": "none"}, "notes_on_the_results": {"notes": ["The parameters are for atoms at rest. Velocities are for the γ ray of 77.3 keV. The splitting has the sign of eQVzz, for the ground level's tabulated quadrupole moment Q of +547 mb (Stone, IAEA, INDC(NDS)-0833, 2021).", "At Au the isomer shift comes out as +0.50 mm/s.", "By Löwdin's projections in the DFT code, Au's d orbitals hold 9.71 electrons, and dxy + dx²−y² − (dxz + dyz)/2 − dz² is +0.03, with z along the axis of Vzz. These counts move charge from anions to cations, so they compare only between sites with like neighbours, and to about 0.03 electron. A positive imbalance makes Vzz more positive, but uneven p orbitals, which aren't counted, often outweigh it.", "The isomer shift is against a source in Pt, from the density at the nucleus by a straight line that is fitted to the measured shifts of 12 sites. It misses those by nearly a fifth of their range, so the shift isn't given as a value."]}, "run_times": {"this_property": ["r²SCAN+rVV10 single point with electric field gradients (8 atoms, 256 k-points): 18 s on 4 vCPUs (Intel Xeon).", "r²SCAN+rVV10 single point (8 atoms, 256 k-points): 21 s on 4 vCPUs (AMD EPYC).", "Together these used 2.6 vCPU-minutes."]}}